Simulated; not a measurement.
{"formula": "Rh2IrO6", "space_group": "P4_2/mnm", "property": "magnetic moments under pressure", "method": {"name": "r²SCAN, from cells of slightly less and more volume with the shape and atoms relaxed, at 0 K", "program": "dft", "known_error": "In our tests of r²SCAN on three strongly magnetic metals, the net moment's fall with pressure was within 12% of the measured one in two of them, but three times too small in YFe₂, and in 29 crystals whose d ln m/d ln V was 1 or more, another meta-GGA found no magnetic order in half, and typically differed by a factor of two in the rest."}, "notes": ["The values leave out spin–orbit coupling.", "The remaining notes are on the crystal's structure and ground state.", "Without a U, r²SCAN can turn an insulating oxide or halide with moments into a metal.", "r²SCAN can give a metal moments that are too large, or that the real one lacks, and can choose the wrong order."], "caution": "The crystal's structure or ground state is in some doubt; see the notes after the results.", "structure": {"cell": {"a": 4.491, "c": 9.331}, "sites": [["Rh", "4e", 0, 0, 0.3334], ["Ir", "2a", 0, 0, 0], ["O", "4f", 0.3034, 0.3034, 0], ["O", "8j", 0.3087, 0.3087, 0.3343]], "relaxed_in": "r²SCAN", "starting_structure": "a guess, made by putting other elements into another crystal's structure, and relaxing or resizing it with learned potentials"}, "values": {"log_moment_slope_with_log_volume": 1.76, "hydrostatic_bulk_modulus_GPa": 270}, "ground_state": {"method": "r²SCAN", "program": "dft", "energy_above_hull_meV_per_atom": 0, "magnetic_order": "ferromagnetic", "kind_of_order_is_decided_in_this_method": false}, "notes_on_the_results": {"notes": ["With 2% less and more volume (steps of 0.02 in ln V), and the shape and atoms relaxed, in the same magnetic order, the pressure changes by +5.65 and −5.14 GPa, which is a bulk modulus of 270 GPa. Each 1% of volume changes a by 0.41% and c by 0.19%.", "The integral of the spin density's size, which is 0.06 μB per atom, changes by −3.58% when squeezed and by +3.48% when stretched, so d ln m/d ln V is 1.76. The net moment changes by −0.017 and +0.016 μB per formula unit.", "The remaining notes are on the crystal's structure and ground state.", "The magnetic order is undecided, since the lowest states are too close to rank with confidence.", "The moments vanish in a run with spin–orbit coupling, so the magnetic order that is given may exist only without it."]}, "run_times": {"this_property": ["r²SCAN relaxation in a fixed cell, 5 runs (18 atoms, 486 k-points, spin-polarised): from 17 s (2 steps) to 46 s (4 steps) on 16 vCPUs, summing to 2.4 min."]}}